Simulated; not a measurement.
{"formula": "CsTlWCl6", "space_group": "P312", "property": "relaxed structure and formation energy", "method": {"name": "r²SCAN+U+rVV10 (U = 3 eV on W)", "program": "dft", "known_error": "On oxides and halides with a U in our tests, it missed measured formation enthalpies by 0.03 eV per atom and volumes by 2% on average. Its competing phases and elements may have used any of our builds. Put on one zero, their energies agreed within 0.13 meV per atom in nine of ten, but about one magnetic run in fifty ended in another state."}, "notes": ["The values with spin–orbit coupling rest on a further run, with no atom moved and the spins started along c. All the others leave it out.", "The hull is built from a list of measured and predicted phases of these elements, in the same method. Most of those were relaxed by a learned potential and then loosely by DFT, which in a few left the potential's cell as it was.", "The energies of the metals with a U, and of O₂, F₂ and Cl₂, each have a shift that is fitted to measured formation enthalpies.", "The formation energy is relative to bcc Cs, hcp Tl, W's fitted energy and Cl₂'s fitted energy.", "Our list of phases has no other structure of this formula, so none was compared.", "Its gap is called direct or indirect in the zone of the magnetic cell, which is twice as large as the crystal's primitive cell and folds its bands.", "The formation energy isn't corrected for spin–orbit coupling.", "The magnetic orders were compared without spin–orbit coupling, which is strong on W, and can change which is lowest.", "r²SCAN+U+rVV10 can choose the wrong magnetic order, or give one to a crystal that really has none."], "caution": "Some of these results are doubtful; see the notes after them.", "values": {"formation_energy_eV_per_atom": -1.338, "energy_above_hull_meV_per_atom": 116, "band_gap_eV": 1.43, "gap_is_direct": true, "least_direct_gap_eV": 1.43, "density_g_per_cm3": 3.81, "volume_Å3_per_atom": 35.54, "magnetic_order": "antiferromagnetic", "kind_of_order_is_decided_in_this_method": false, "net_moment_μB_per_formula_unit": 0.0, "band_gap_with_spin_orbit_eV": 1.36, "dimensions_of_bonding": 3, "is_polar": false, "nearest_neighbours_Å": {"W–Cl": 2.4, "Tl–Cl": 3.15, "Cs–Cl": 3.41}, "neighbours": {"Cs": "6 Cl at 3.41 Å [CsCl₆ octahedron, angles 75 to 99°]", "Tl": "6 Cl at 3.15 Å", "W": "6 Cl at 2.40 Å [WCl₆ octahedron]", "Cl": "1 W at 2.40 Å, 1 Tl at 3.15 Å and 1 Cs at 3.41 Å"}, "lowest_mixture_of_other_formulas": [{"formula": "Cs2WCl6", "space_group": "Fm-3m", "share_of_atoms": 0.5, "formation_energy_eV_per_atom": -1.737, "structure_is_from": "the Materials Project"}, {"formula": "Tl2WCl6", "space_group": "Fm-3m", "share_of_atoms": 0.5, "formation_energy_eV_per_atom": -1.171, "structure_is_from": "the Materials Project"}], "energy_above_that_mixture_meV_per_atom": 116}, "structure": {"cell": {"a": 7.571, "c": 6.443}, "sites": [["Cs", "1a", 0, 0, 0], ["Tl", "1d", "1/3", "2/3", 0.5], ["W", "1f", "2/3", "1/3", 0.5], ["Cl", "6l", 0.4115, 0.0728, 0.7168]], "relaxed_in": "r²SCAN+U+rVV10 (U = 3 eV on W)", "before_relaxation": {"source": "a calculated one from the Alexandria database", "space_group": "P312", "cell": {"a": 7.597, "c": 6.894}, "sites": [["Cs", "1a", 0, 0, 0], ["Tl", "1d", "1/3", "2/3", 0.5], ["W", "1f", "2/3", "1/3", 0.5], ["Cl", "6l", 0.4105, 0.0738, 0.701]]}}, "notes_on_the_results": {"notes": ["DFT reaches this structure both by itself and after a learned potential has taken the relaxation's first steps. No distortion of lower symmetry was looked for, except any that an order of spins or orbitals brings, so the crystal may be unstable against one.", "Through its 6 Cl, Tl shares edges with 3 W. Through its 6 Cl, W shares edges with 3 Tl. That count leaves out Cs.", "The magnetic order is undecided, since the lowest states are too close to rank with confidence.", "The gap depends on the order: in r²SCAN+U+rVV10 and on the same k-points, another state, with a net moment of 2.0 μB per formula unit, has a gap that is 0.15 eV narrower.", "Occupations of the d shells' natural orbitals, out of 1 for each spin, with U = 3 eV on W: W, majority 0.98 × 2, 0.39 × 2, 0.26 and minority 0.35 × 2, 0.19, 0.15 × 2.", "The electrons with a U may settle in several states, and this is the lowest that a search found in this cell.", "The gap in r²SCAN+U+rVV10 may be too narrow, but a U on Mo or W can also open a gap in a crystal that is really a metal."]}, "run_times": {"relaxation_and_ground_state": ["The learned potential PET-MAD, first guess at the structure, which DFT may not use (9 atoms): 10 s on 4 vCPUs (Intel Xeon).", "r²SCAN+U+rVV10 single point, 10 runs: from 6 s (9 atoms, 36 k-points, light settings) to 32 s (9 atoms, 36 k-points, spin-polarised) on 4 vCPUs, summing to 2.6 min.", "r²SCAN+U+rVV10 single point, 2 runs (18 atoms, 32 k-points, spin-polarised, light settings): 7 to 21 s each on 16 vCPUs.", "r²SCAN+U+rVV10 search for the lowest filling of the orbitals, 3 runs (spin-polarised, light settings): from 43 s (18 atoms, 2×2×2 k-mesh) to 90 s (9 atoms, 12 k-points) on 4 vCPUs (Intel Xeon), summing to 3.6 min.", "r²SCAN+U+rVV10 relaxation, 4 runs (spin-polarised): from 14 s (9 atoms, 3×3×3 k-mesh, 5 steps) to 19 s (18 atoms, 75 k-points, 2 steps) on 16 vCPUs (Intel Xeon), summing to 64 s.", "r²SCAN+U+rVV10 single point with band energies, 3 runs (18 atoms, spin-polarised): from 16 s (12 k-points, bands at 8 k-points) to 28 s (75 k-points, bands at 26 k-points) on 16 vCPUs (Intel Xeon), summing to 68 s.", "r²SCAN+U+rVV10+SOC single point with band energies (18 atoms, 12 k-points, bands at 8 k-points): 19 s on 16 vCPUs (AMD EPYC).", "Together these used 73 vCPU-minutes."]}}